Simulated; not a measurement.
{"formula": "SrAgP", "space_group": "P6_3/mmc", "property": "Seebeck coefficient against doping and temperature", "of": {"carriers": "holes"}, "method": {"name": "Boltzmann equation at a constant relaxation time, on r²SCAN's bands with spin–orbit coupling", "program": "The DFT code and BoltzTraP2 26.3.1", "known_error": "In our tests on 18 doped crystals with gaps under 1 eV in r²SCAN, it missed 76 measured coefficients by 24 μV/K in the median, and nine in ten by under 100. Our checks add no k-points between the lines that a note describes, so a value can occasionally be off by several times what they show, above all where many bands cross near an edge, as in a supercell."}, "notes": ["The undoped values hang on the gap, and the coefficient above all on the assumption that electrons and holes have the same relaxation time. At 300 K they hold only for a perfect crystal, since a real one's defects can outnumber so few carriers.", "Each mass is that of one parabolic band with as many holes and the same conductivity or Seebeck coefficient. Those are of the holes alone, and count the undoped crystal's own among them.", "The values without an axis are for grains of all orientations side by side.", "While one sign of carrier conducts, the coefficient depends on how the relaxation time changes with energy, and not on its length. The second set of values has scattering in proportion to the density of states, which in doped crystals missed measurements by more, nearly always falling short, and sometimes had the wrong sign.", "The highest power factor is sought among the dopings of 10¹⁷ to 10²¹ per cm³ that give the coefficient the carriers' own sign, and leave the Fermi level within 0.5 eV of the gap.", "Doping only moves the Fermi level in the static crystal's bands, which is crude at 10²¹ per cm³. Phonon drag and polarons are left out, and whether the crystal can be so doped or so heated isn't calculated."], "caution": "Some of these results are doubtful; see the notes after them.", "values": {"net_doping_per_cm3": [1e+18, 1e+19, 1e+20, 1e+21], "seebeck_coefficient_microvolt_per_K": {"300 K": [369, 191, 61, null], "600 K": [452, 279, 114, null], "900 K": [219, 303, 157, null]}, "seebeck_coefficient_with_scattering_by_density_of_states_microvolt_per_K": {"300 K": [282, 128, 29, null], "600 K": [392, 211, 63, null], "900 K": [325, 256, 95, null]}, "seebeck_coefficient_by_axis_microvolt_per_K": {"a": {"300 K": [370, 191, 61, null], "600 K": [453, 280, 115, null], "900 K": [227, 305, 158, null]}, "c": {"300 K": [365, 184, 57, null], "600 K": [438, 271, 107, null], "900 K": [118, 276, 143, null]}}, "conductivity_over_relaxation_time_1e18_per_ohm_m_s": {"300 K": [0.13, 1.3, 12, null], "600 K": [0.13, 1.2, 11, null], "900 K": [0.49, 1.2, 10, null]}, "conductivity_over_relaxation_time_by_axis_1e18_per_ohm_m_s": {"a": {"300 K": [0.18, 1.7, 16, null], "600 K": [0.18, 1.7, 15, null], "900 K": [0.68, 1.7, 14, null]}, "c": {"300 K": [0.029, 0.29, 2.4, null], "600 K": [0.028, 0.26, 2.2, null], "900 K": [0.11, 0.26, 2.0, null]}}, "undoped_seebeck_coefficient_microvolt_per_K": {"300 K": 446, "600 K": 259, "900 K": 174}, "undoped_seebeck_coefficient_with_scattering_by_density_of_states_microvolt_per_K": {"300 K": 601, "600 K": 462, "900 K": 330}, "undoped_seebeck_coefficient_by_axis_microvolt_per_K": {"a": {"300 K": 456, "600 K": 267, "900 K": 184}, "c": {"300 K": 341, "600 K": 164, "900 K": null}}, "undoped_conductivity_over_relaxation_time_1e18_per_ohm_m_s": {"300 K": 2.5e-05, "600 K": 0.032, "900 K": 0.45}, "undoped_conductivity_over_relaxation_time_by_axis_1e18_per_ohm_m_s": {"a": {"300 K": 3.5e-05, "600 K": 0.045, "900 K": 0.62}, "c": {"300 K": 6.1e-06, "600 K": 0.0076, "900 K": 0.11}}, "undoped_carriers_of_each_sign_per_cm3": {"300 K": 140000000000000.0, "600 K": 2e+17, "900 K": 3.1e+18}, "fermi_level_below_the_valence_band_top_eV": {"300 K": [-0.03, 0.04, 0.19, null], "600 K": [-0.14, -0.01, 0.17, null], "900 K": [-0.17, -0.08, 0.14, null]}, "conductivity_mass_in_electron_masses": {"300 K": [0.22, 0.22, 0.25, null], "600 K": [0.23, 0.24, 0.26, null], "900 K": [0.25, 0.25, 0.28, null]}, "seebeck_mass_in_electron_masses": {"300 K": [0.38, 0.41, 0.44, null], "600 K": [0.42, 0.43, 0.46, null], "900 K": [0.45, 0.45, 0.47, null]}, "highest_power_factor_over_relaxation_time_1e10_W_per_m_K2_s": {"300 K": 5.2, "600 K": 14, "900 K": 26}, "doping_at_that_power_factor_per_cm3": {"300 K": 3e+19, "600 K": 7e+19, "900 K": 1e+20}, "seebeck_coefficient_at_that_power_factor_microvolt_per_K": {"300 K": 125, "600 K": 135, "900 K": 138}, "gap_of_these_bands_eV": 0.58}, "structure": {"cell": {"a": 4.407, "c": 8.321}, "sites": [["Sr", "2a", 0, 0, 0], ["Ag", "2c", "1/3", "2/3", 0.25], ["P", "2d", "1/3", "2/3", 0.75]], "relaxed_in": "r²SCAN", "starting_structure": "a measured one from the Crystallography Open Database"}, "ground_state": {"method": "r²SCAN", "program": "dft", "energy_above_hull_meV_per_atom": 0, "magnetic_order": "none"}, "notes_on_the_results": {"notes": ["The undoped crystal's own electrons and holes change the coefficient by 10 μV/K or more up to 10¹⁸ per cm³ at 600 K and up to 10¹⁹ at 900 K, and the second set's often at heavier doping and lower temperature too. Those values hang on the gap, and on giving electrons and holes the same relaxation time. r²SCAN usually makes a gap too narrow. HSE06 gives these bands a gap of 0.89 eV.", "The bands have a gap of 0.58 eV, against a gap of 0.59 eV without spin–orbit coupling.", "Within 0.3 eV of their top, the valence bands have maxima at Γ (one valley) and at Γ (one valley, 0.03 eV lower).", "The sums count the calculated bands' states within 1.2 eV of the band edges, with BoltzTraP2's limit on the Fermi function's argument (fd._FD_XMAX) set to 60. For the second set, our script finds the mean squared velocity at each energy in bins of 0.005 meV, on up to eight randomly shifted k-meshes.", "BoltzTraP2 interpolated the bands from 408 k-points that symmetry leaves distinct, and misses further points near the edges by about 1 meV. The crystal's lattice planes lie up to 8.3 Å apart, so each k-point near a band edge was put on a line of 20 across the zone, at right angles to those planes. As a check, the sums were repeated with lines of half as many, and with a Fourier series that is smoother from one line to the next, each time with other random shifts. That changes the given tables of Seebeck coefficients and conductivities by 5% or less, with a coefficient's size taken as at least 86 μV/K and at most 500. Any that it changes by over 5%, or doesn't give, is null, as is an axis's coefficient wherever its conductivity is. So is any mass or power factor that rests on one, or itself changes by over 10%, or whose best doping isn't settled.", "A Seebeck coefficient is also null where the Fermi level would lie over 0.5 eV beyond the gap, which wasn't calculated.", "The remaining notes are on the crystal's structure and ground state.", "At its size, the gap in r²SCAN is typically 20 to 40% too narrow, by our tests, and can be under half the real one."]}, "run_times": {"this_property": ["r²SCAN+SOC single point with band energies, 3 runs (6 atoms, 196 k-points): from 6 s (bands at 36 k-points) to 14 s (bands at 94 k-points) on 16 vCPUs (AMD EPYC), summing to 32 s.", "r²SCAN+SOC single point with band energies, 2 runs (6 atoms, 196 k-points): 12 s (bands at 12 k-points) and 2.5 min (bands at 244 k-points) on 4 vCPUs.", "BoltzTraP2, band interpolation and Boltzmann transport, 3 runs (6 atoms, 7 bands): from 16 s to 39 s (both of those: 408 irreducible k-points) on 4 vCPUs (AMD EPYC), summing to 86 s.", "BoltzTraP2, band interpolation and search for valleys (6 atoms, 7 bands, 170 irreducible k-points): 13 s on 4 vCPUs (Intel Xeon).", "Together these used 26 vCPU-minutes."]}}